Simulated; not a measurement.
{"formula": "Co4PtGa5", "space_group": "P4/mmm", "property": "Bader charges", "method": {"name": "r²SCAN, with Bader's analysis of the density", "program": "our DFT code", "known_error": "In our tests on over 100 crystals, our DFT code's and VASP's mean charges of an element differed by 0.01 e in the median, and by about 0.3 e at most, in perchlorates, where our DFT code's match a calculation with all the electrons."}, "notes": ["Sites are numbered by element in the order of the structure's list, and are given only where an element's atoms differ by 0.05 e or more.", "A Bader charge is not an oxidation state: in a salt it's usually smaller, and in an alloy it also counts how the atoms share the space.", "Our own script averages the atoms' charges, and gives any maximum of the density on a bond between two like atoms of a non-metal or metalloid to those atoms.", "Electrons between the atoms, as in an electride, count as an atom's unless the density has a maximum there.", "The values leave out spin–orbit coupling.", "The remaining notes are on the crystal's structure and ground state.", "r²SCAN puts the magnetic metals Cr, Fe and Co too low in energy beside many of their compounds, so one that has been made can seem unstable, most of all where that element is among its competing phases.", "r²SCAN can give a metal moments that are too large, or that the real one lacks, and can choose the wrong order."], "values": {"mean_charges_e": {"Co": -0.31, "Pt": -0.86, "Ga": 0.42}, "charges_of_unlike_sites_e": {"Ga1": 0.32, "Ga2": 0.56, "Ga3": 0.32}, "mean_basin_volumes_Å3": {"Co": 12.0, "Pt": 18.2, "Ga": 11.4}}, "structure": {"cell": {"a": 2.918, "c": 14.453}, "sites": [["Co", "2g", 0, 0, 0.2104], ["Co", "2g", 0, 0, 0.4039], ["Pt", "1a", 0, 0, 0], ["Ga", "1d", 0.5, 0.5, 0.5], ["Ga", "2h", 0.5, 0.5, 0.1175], ["Ga", "2h", 0.5, 0.5, 0.3083]], "relaxed_in": "r²SCAN", "starting_structure": "a calculated one from the Alexandria database"}, "ground_state": {"method": "r²SCAN", "program": "our DFT code", "energy_above_hull_meV_per_atom": 58, "magnetic_order": "antiferromagnetic"}, "run_times": {"this_property": ["Our DFT code, r²SCAN single point with Bader charges (20 atoms, 392 k-points, spin-polarised): 57 s on 16 vCPUs (AMD EPYC)."]}}